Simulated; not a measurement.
{"formula": "MgZnSn2As4", "space_group": "I-4", "property": "point defect", "of": {"defect": "O on As's site"}, "method": {"name": "r²SCAN+rVV10 supercell at one k-point, searched from several starting structures in PBEsol, corrected for its size, and set against HSE06's band edges", "program": "VASP 6.6.1, with our DFT code for the band edges and the permittivity, and pydefect 0.10.1 for the correction", "known_error": "Twenty donors' levels were 0.15 eV from measured ones on average, but the seven deeper than 0.1 eV were 0.4 off and the worst 1.4; formation energies were 0.5 eV off for Schottky and Frenkel pairs, nearly all in halides, and a like calculation of neutral oxygen vacancies was 0.8 eV off."}, "notes": ["Charges from +1 to −1 were calculated, in a supercell of 48 atoms whose images lie 11.1 Å apart. There, at one mean-value k-point, away from Γ, VASP relaxed nine defect structures with PBEsol, and then, with r²SCAN+rVV10, the best at each charge that the defect held. A relaxation stops, often at its first step in the second functional, once it is predicted to gain under 4 meV more in the first or 8 meV in the second, and that gain is counted. One that runs out of steps may have up to 50 meV left. The size correction (after Kumagai and Oba) uses a static permittivity of 13.6 to 14.1 by axis.", "O₂ is taken as no richer than at 1000 K and 1 bar, and all else is at 0 K.", "Only the nearest neighbours are listed, so longer bonds may be left out."], "caution": "The crystal's structure or ground state is in some doubt; see the notes after the results.", "structure": {"cell": {"a": 5.942, "c": 11.848}, "sites": [["Mg", "2a", 0, 0, 0], ["Zn", "2c", 0, 0.5, 0.25], ["Sn", "2b", 0, 0, 0.5], ["Sn", "2d", 0, 0.5, 0.75], ["As", "8g", 0.2376, 0.2593, 0.1288]], "relaxed_in": "r²SCAN+rVV10", "starting_structure": "a calculated one from the Open Quantum Materials Database"}, "values": {"host_band_gap_eV": 0.97, "stable_charges": [1, -1], "further_charges_may_be_stable": true, "transition_levels": [{"charges": "+1/-1", "above_valence_band_eV": 0.57, "below_conduction_band_eV": 0.4}], "formation_energy_with_fermi_level_at_valence_band_top_eV": {"+1": 2.56, "0": 3.16, "-1": 3.71}, "formation_energy_with_fermi_level_in_mid_gap_eV": 3.05, "growth_for_these_energies": {"favours_the_defect": "most", "chemical_potentials_from_elements_at_0_K_eV": {"O": -4.65, "As": -0.03}, "in_equilibrium_with": ["the phases into which the crystal would decompose, in its place", "solid ZnSnAs₂ from the Materials Project", "solid SnAs from the Materials Project", "solid MgO from the Materials Project"]}, "capture_of_a_carrier": {"charge_before": -1, "captures": "hole", "zero_phonon_line_eV": 0.55, "relaxation_energy_eV": 0.25, "mean_phonon_energy_meV": 14, "huang_rhys_factor": 17.1, "classical_barrier_to_nonradiative_capture_eV": 0.09, "emission_peak_if_radiative_eV": 0.3, "emission_width_at_300_K_eV": 0.27}}, "ground_state": {"method": "r²SCAN+rVV10", "program": "our DFT code", "energy_above_hull_meV_per_atom": 8, "magnetic_order": "none"}, "notes_on_the_results": {"notes": ["Aligned by the mean electrostatic potential, HSE06's valence-band top lies 0.18 eV below r²SCAN+rVV10's, and its conduction-band bottom 0.17 eV above r²SCAN+rVV10's, whose gap is 0.62 eV with the supercell's settings. These values leave out spin–orbit coupling, which narrows the ground state's gap by 0.08 eV. Unless it is said below, a deep level stays put while those edges move, so its depth changes by that edge's shift.", "The level (+1/−1) takes more than one electron at once, but there the charge 0 lies 0.03 eV higher, so near that a negative U isn't shown.", "At a charge of +1, it has 1 Mg at 2.02 Å and 2 Sn at 2.15 Å, where As had 1 Zn at 2.47 Å, 1 Mg at 2.59 Å and 2 Sn at 2.61 Å (of which 1 Zn is now 3.73 Å away), and lies 0.7 Å off the site. At a charge of −1, it has 1 Mg at 1.97 Å, 1 Zn at 2.02 Å and 1 Sn at 2.05 Å, where As had 1 Zn at 2.47 Å, 1 Mg at 2.59 Å and 2 Sn at 2.61 Å (of which 1 Sn is now 3.19 Å away), and lies 0.9 Å off the site, and one Mg atom has moved 0.7 Å towards the defect's site.", "These energies put the crystal 8 meV per atom above its competing phases of other formulas, which is within the functional's error, so it is taken as level with them, which narrows the chemical potentials' range or fixes them.", "At a charge of −1 the defect can capture a hole from the valence-band top, which frees 0.55 eV. The atoms then move, by 4.5 amu^½ Å in mass-weighted distance, and give 0.25 eV to phonons, so the emission peaks at 0.30 eV. By the forces that set off that motion, the phonons' mean energy is 14 meV, and so the Huang–Rhys factor is 17. That makes the band 0.14 eV wide at half its height in the cold, and 0.27 eV at 300 K. The two states' parabolas cross 0.09 eV up, which is the classical barrier to capture without light. Any error in HSE06's gap passes into these energies. This capture is at the level (0/−1), 0.55 eV above the valence-band top and 0.42 eV below the conduction-band bottom. That isn't among the levels above, since the state at a charge of 0 misses being stable by 0.03 eV where it comes nearest. In that state, with one unpaired electron and 39% of the atoms' spin on one Sn, it has 1 Mg at 1.98 Å, 1 Zn at 2.03 Å and 1 Sn at 2.07 Å, where As had 1 Zn at 2.47 Å, 1 Mg at 2.59 Å and 2 Sn at 2.61 Å (of which 1 Sn is now 3.24 Å away), and lies 0.6 Å off the site. Stiff modes rule the phonons' mean energy, so the Huang–Rhys factor is a lower bound. In our tests in GaN, this method's emission peaks were 0.15 to 0.9 eV too low.", "The remaining notes are on the crystal's structure and ground state.", "At its size, the gap in r²SCAN+rVV10 is typically 20 to 40% too narrow, by our tests, and can be under half the real one."]}, "run_times": {"this_property": ["Our DFT code, r²SCAN single point, 2 runs (8 atoms): 8 s (4×4×4 k-mesh) and 13 s (200 k-points) on 4 vCPUs.", "Our DFT code, r²SCAN single point with band energies, 3 runs (8 atoms): from 9 s (5×5×5 k-mesh, bands at 4 k-points) to 29 s (128 k-points, bands at 97 k-points) on 4 vCPUs (AMD EPYC), summing to 49 s.", "Our DFT code, HSE06 single point with band energies (8 atoms, 75 k-points, bands at 1 k-point): 51 s on 16 vCPUs (AMD EPYC).", "Our DFT code, r²SCAN DFPT Γ-point phonons, permittivity and Born charges with their ground state (8 atoms, 200 k-points, further k-points of its own for the field's response): 2.3 min on 16 vCPUs (AMD EPYC).", "pydefect, finite-size charge corrections, 11 runs: 2 to 3 s each on 4 vCPUs, summing to 27 s.", "Its runs, timed or not, include those on the perfect crystal, and any on an element, but not those behind its hull of competing phases."]}}